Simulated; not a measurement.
{"formula": "SrMgZn2Ga2", "space_group": "P-3m1", "property": "orbital make-up of the electronic states", "method": {"name": "r²SCAN, with Löwdin's projections of the states", "program": "our DFT code", "known_error": "In our tests on 61 crystals, our DFT code and VASP agreed within 0.05 eV on a centre and 1 point on a share nine times in ten, but another choice of orbitals often changes a share by 10 to 60% of itself, and typically moves a centre by 0.1 eV, or by 0.3 for an early metal's d and 0.7 for a metal's p."}, "notes": ["Our DFT code projects the states on free atoms' orbitals, made orthogonal by Löwdin's method, and our own script averages over energy, so counts and shares are approximate.", "A shell's centre is the mean energy of the middle 80% of its filled states, over all its element's atoms, and its marks are the means around their 10% and 90% points. Its count includes its share of the bonds, so a formally empty shell has one too.", "In our tests against measurement (in arXiv:1505.05245 and arXiv:2007.11150), r²SCAN put the d states of Zn and Cd 1.6 to 3.2 eV too high.", "Energies are from the Fermi level, and states are counted down to −17 eV. A shell may have gaps between its marks, so its centre is a mean and needn't be a level. Weight in a distant band can pull a mark far out, and the centre too.", "Densities of states are of both spins, and are converged to about 5%, except beside narrow peaks and in dips. Those at the Fermi level are averaged over about 0.1 eV, so beside a steep edge they take in its tail.", "The rest of the states lies in shells that aren't named, such as most elements' outer s, or in no orbital, as between the atoms. Most metals' empty p shells aren't projected on, so their neighbours' counts and shares take in part of that weight.", "The empty d shell of Sr is projected on for the shares, and not for the counts.", "The d shell of Sr is wide enough to take in part of the neighbours' states, so its weight at the Fermi level can be too high."], "structure": {"cell": {"a": 4.373, "c": 7.471}, "sites": [["Sr", "1a", 0, 0, 0], ["Mg", "1b", 0, 0, 0.5], ["Zn", "2d", "1/3", "2/3", 0.3078], ["Ga", "2d", "1/3", "2/3", 0.7092]], "relaxed_in": "r²SCAN", "starting_structure": "a calculated one from the Alexandria database"}, "values": {"filled_shells": {"Zn 3d": {"electrons_per_atom": 10.0, "centre_eV": -7.65, "lower_mark_eV": -7.9, "upper_mark_eV": -7.4}, "Ga 4s": {"electrons_per_atom": 1.6, "centre_eV": -6.46, "lower_mark_eV": -8.8, "upper_mark_eV": -2.7}, "Ga 4p": {"electrons_per_atom": 3.4, "centre_eV": -2.4, "lower_mark_eV": -6.0, "upper_mark_eV": -0.5}}, "states_at_the_fermi_level_per_eV_per_atom": 0.31, "mean_states_per_eV_per_atom_in_ranges_from_the_fermi_level": {"−1.5 to 0 eV": 0.37, "−0.3 to 0 eV": 0.35, "0 to 0.3 eV": 0.31, "0 to 1.5 eV": 0.32}, "shares_at_the_fermi_level_percent": {"Ga 4p": 52, "Sr 4d": 29, "Ga 4s": 2, "Zn 3d": 1, "the rest": 16}, "states_at_the_fermi_level_per_eV_per_atom_of_its_element": {"Sr 4d": 0.54, "Zn 3d": 0.011, "Ga 4s": 0.019, "Ga 4p": 0.49}}, "ground_state": {"method": "r²SCAN", "program": "our DFT code", "energy_above_hull_meV_per_atom": 41, "magnetic_order": "none"}, "notes_on_the_results": {"notes": ["Within 1.5 eV of the Fermi level the density of states, per eV and atom and averaged over about 0.1 eV, is highest (0.46) at the lower end of that range. Within 1.5 eV of the Fermi level it is lowest (0.24) at +1.15 eV."]}, "run_times": {"this_property": ["Our DFT code, r²SCAN single point with density of states, 2 runs (6 atoms, 405 k-points, 2,601-point k-mesh for the density of states): 12 to 13 s each on 16 vCPUs (AMD EPYC).", "Of these, the runs added for the analysis of the shells (methods run: r²SCAN) used 3.5 vCPU-minutes.", "Of these, the runs added for the analysis of the Fermi level (methods run: r²SCAN) used 3.2 vCPU-minutes.", "A calculation may also rest on runs that weren't added for it."]}}